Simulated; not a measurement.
{"formula": "CsNaCeBr6", "space_group": "P-31c", "property": "effective masses", "method": {"name": "r²SCAN+rVV10 without spin–orbit coupling or phonons, as the bare bands' conductivity masses, averaged over each edge's carriers at 300 K", "program": "The DFT code and BoltzTraP2 26.3.1", "known_error": "Our tests don't cover masses that fail their checks, or that are from a gap under 0.1 eV."}, "notes": ["Values are capped at 50 mₑ. A heavier mass is only rough, and the interpolation's noise can make it far too light.", "The remaining notes are on the crystal's structure and ground state.", "r²SCAN leaves the 4f electron of trivalent Ce at the Fermi level, which can make an insulator a metal. A partly filled 4f shell has several states in r²SCAN, and a calculation can end in one that is up to 0.1 eV per atom above the lowest.", "The gap of a halide in r²SCAN+rVV10 is typically 25 to 35% too narrow, by our tests."], "caution": "Some of these results are doubtful; see the notes after them.", "values": {"electron_mass_mₑ": null, "hole_mass_mₑ": null}, "structure": {"cell": {"a": 7.426, "c": 15.427}, "sites": [["Cs", "2b", 0, 0, 0], ["Na", "2c", "1/3", "2/3", 0.25], ["Ce", "2d", "2/3", "1/3", 0.25], ["Br", "12i", 0.014, 0.3808, 0.6439]], "relaxed_in": "r²SCAN+rVV10", "starting_structure": "a calculated one from the Alexandria database"}, "ground_state": {"method": "r²SCAN+rVV10", "program": "dft", "energy_above_hull_meV_per_atom": 52, "magnetic_order": "none"}, "notes_on_the_results": {"notes": ["Carrier masses, by BoltzTraP2 on the DFT code's bands in r²SCAN+rVV10 without spin–orbit coupling, whose gap is 1.54 eV. They are averaged over the carriers in all of a band edge's valleys at 300 K, with one relaxation time. Below, k is in the reciprocal axes of the conventional cell. The figures in these notes are only a guide, and aren't given as values.", "Electrons, whose edge lies at Γ: 25000 mₑ in the ab plane and over 33000 along c, with a harmonic mean of 27000. Their band comes within 0.02 eV of that edge at a point near k = (0.19, 0.16, 0.4), where the gap counts as direct. Their density-of-states mass, with all bands and valleys, is 34.8 mₑ. Two bands meet at the edge, to within 5 meV.", "Holes, whose edge lies at a point near k = (0.19, 0.16, 0.4): 17.4 mₑ in the ab plane and 14.2 along c, with a harmonic mean of 16.2. Their density-of-states mass, with all bands and valleys, is 19.3 mₑ. At the edge's own wavevector, the next band lies 0.04 eV lower. Among the states within 0.1 eV of the edge, that vertical distance falls to zero.", "The interpolation failed our checks on a uniform k-mesh of 75 points, so these masses are from one of 600, with any finer points near the band edges.", "These masses aren't settled, since they fail our usual checks: the electrons' interpolated slopes are too far from the calculated ones.", "The remaining notes are on the crystal's structure and ground state.", "Its Ce comes out tetravalent, with no moment, which is doubtful in a compound without N, O, F or Cl: in our tests Ce was trivalent in all 30 such compounds that had a gap and a measured structure, though most of their formulas ask for that. So the real crystal, if it exists, may have moments on Ce, and then a narrower gap or none, whatever the method's usual error."]}, "run_times": {"this_property": ["r²SCAN+rVV10 single point with band energies, 29 runs (18 atoms, 18 k-points): from 6 s (bands at 12 k-points) to 3.0 min (bands at 761 k-points) on 16 vCPUs, summing to 32 min.", "r²SCAN+rVV10 single point with band energies, 3 runs (18 atoms, 18 k-points): from 11 s to 22 s (both of those: bands at 2 k-points) on 4 vCPUs (Intel Xeon), summing to 50 s.", "BoltzTraP2, band interpolation and Boltzmann transport, 2 runs (18 atoms, 28 bands): 6 s (117 irreducible k-points) and 8 s (344 irreducible k-points) on 4 vCPUs.", "BoltzTraP2, band interpolation and Boltzmann transport (18 atoms, 28 bands, 2,821 irreducible k-points): 2.5 min on 32 vCPUs (AMD EPYC).", "Together these used 10 vCPU-hours."]}}